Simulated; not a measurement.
{"formula": "TaVPt14", "space_group": "P4/mmm", "property": "altermagnetism and spin splitting", "method": {"name": "r²SCAN", "program": "dft", "known_error": "Its classing of a given order agreed with a second analysis for all 137 antiferromagnets in our tests, so it is as sure as the calculated order and structure."}, "notes": ["The values leave out spin–orbit coupling.", "The remaining notes are on the crystal's structure and ground state.", "r²SCAN can give a metal moments that are too large, or that the real one lacks, and can choose the wrong order."], "values": {"is_altermagnet": false, "largest_spin_moment_within_a_sphere_μB": 1.35}, "structure": {"cell": {"a": 5.545, "c": 7.929}, "sites": [["Ta", "1a", 0, 0, 0], ["V", "1c", 0.5, 0.5, 0], ["Pt", "1b", 0, 0, 0.5], ["Pt", "1d", 0.5, 0.5, 0.5], ["Pt", "2e", 0, 0.5, 0.5], ["Pt", "2f", 0, 0.5, 0], ["Pt", "8r", 0.2512, 0.2512, 0.241]], "relaxed_in": "r²SCAN", "starting_structure": "a calculated one from the Alexandria database"}, "ground_state": {"method": "r²SCAN", "program": "dft", "energy_above_hull_meV_per_atom": 35, "magnetic_order": "antiferromagnetic"}, "notes_on_the_results": {"notes": ["In the calculated order, spins are parallel out to 7.84 Å, and opposed in all of the V–V pairs at 7.93 Å and in all at 9.68 Å. The real crystal's pattern can be another.", "It isn't an altermagnet, since a translation takes one spin's atoms to the other's, which makes the two spins' bands the same at every k-point. None of the orders that were searched is one."]}}